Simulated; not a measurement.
{"formula": "Mg3Ni2Ga2", "space_group": "Pbcm", "property": "relaxed structure and formation energy", "method": {"name": "r²SCAN", "program": "dft", "known_error": "On alloys and other crystals with few anions or none in our tests, it missed measured formation enthalpies by 0.05 eV per atom and volumes by 1.5% on average. Its competing phases and elements may have used any of our builds. Put on one zero, their energies agreed within 0.13 meV per atom in nine of ten, but about one magnetic run in fifty ended in another state."}, "notes": ["A learned potential took the relaxation's first steps, and DFT finished it. No distortion of lower symmetry was looked for, except any that an order of spins or orbitals brings, so the crystal may be unstable against one.", "The hull is built from a list of measured and predicted phases of these elements, in the same method. Most of those were relaxed by a learned potential and then loosely by DFT, which in a few left the potential's cell as it was.", "In our tests the cohesive energies of 22 transition metals missed by 0.4 eV per atom on average, and a compound carries its elements' errors in proportion.", "The states at the Fermi level are averaged over about 0.1 eV.", "A label such as Mg1 counts that element's sites, in the structure's order.", "The formation energy is relative to hcp Mg, ferromagnetic fcc Ni and α-Ga.", "Our list of phases has no other structure of this formula, so none was compared."], "values": {"formation_energy_eV_per_atom": -0.296, "energy_above_hull_meV_per_atom": 32, "cohesive_energy_eV_per_atom": 3.17, "band_gap_eV": 0.0, "states_at_fermi_level_per_eV_per_atom": 0.37, "unenhanced_sommerfeld_coefficient_mJ_per_K2_per_mol_of_atoms": 0.86, "density_g_per_cm3": 4.81, "volume_Å3_per_atom": 16.26, "magnetic_order": "none", "dimensions_of_bonding": 3, "is_polar": false, "nearest_neighbours_Å": {"Ni–Ga": 2.32, "Mg–Ni": 2.66, "Mg–Ga": 2.75}, "neighbours": {"Mg1": "5 Ga at 2.75 to 3.12 Å, 4 Ni (2 at 2.80 and 2 at 2.87 Å) and 4 Mg at 3.32 Å", "Mg2": "4 Ni at 2.66 to 2.81 Å, 5 Ga at 2.75 to 3.07 Å and 4 Mg (1 at 3.18, 1 at 3.19 and 2 at 3.32 Å)", "Ni": "3 Ga (1 at 2.32, 1 at 2.35 and 1 at 2.38 Å), 6 Mg at 2.66 to 2.87 Å and 1 Ni at 2.73 Å", "Ga1": "4 Ni (2 at 2.32 and 2 at 2.38 Å) and 8 Mg at 2.98 to 3.12 Å [distorted icosahedron]", "Ga2": "2 Ni at 2.35 Å (115° apart) and 7 Mg at 2.75 to 2.86 Å"}, "shortest_distances_of_other_pairs_Å": {"Ga–Ga": 3.77}, "lowest_mixture_of_other_formulas": [{"formula": "MgNiGa", "space_group": "Cmcm", "share_of_atoms": 0.857, "formation_energy_eV_per_atom": -0.383, "structure_is_from": "our own calculations"}, {"formula": "Mg", "share_of_atoms": 0.143}], "energy_above_that_mixture_meV_per_atom": 32}, "structure": {"cell": {"a": 5.207, "b": 7.006, "c": 12.479}, "sites": [["Mg", "4d", 0.1215, 0.2431, 0.25], ["Mg", "8e", 0.3585, 0.6038, 0.5975], ["Ni", "8e", 0.1373, 0.5387, 0.0908], ["Ga", "4c", 0.1455, 0.25, 0], ["Ga", "4d", 0.367, 0.5935, 0.25]], "relaxed_in": "r²SCAN", "before_relaxation": {"source": "a calculated one from the Alexandria database", "space_group": "Pbcm", "cell": {"a": 5.23, "b": 7.066, "c": 12.654}, "sites": [["Mg", "4d", 0.1183, 0.2449, 0.25], ["Mg", "8e", 0.3574, 0.6039, 0.5965], ["Ni", "8e", 0.1383, 0.5392, 0.0919], ["Ga", "4c", 0.1493, 0.25, 0], ["Ga", "4d", 0.3735, 0.5951, 0.25]]}}, "notes_on_the_results": {"notes": ["No lower state came from starting with parallel or opposed spins."]}, "run_times": {"relaxation_and_ground_state": ["The learned potential PET-OMat, first guess at the structure, which DFT may not use (28 atoms): 5 s on 4 vCPUs (AMD EPYC).", "r²SCAN single point (28 atoms, 24 k-points, spin-polarised): 64 s on 4 vCPUs (Intel Xeon).", "r²SCAN single point, 11 runs: from 6 s (28 atoms, 105 k-points, light settings) to 43 s (56 atoms, 48 k-points, spin-polarised, light settings) on 16 vCPUs, summing to 4.8 min.", "r²SCAN relaxation, 2 runs (28 atoms): 21 s (80 k-points, 5 steps) and 50 s (210 k-points, 4 steps) on 16 vCPUs (Intel Xeon).", "r²SCAN single point with band energies (28 atoms, 96 k-points, bands at 110 k-points): 18 s on 16 vCPUs (AMD EPYC).", "Together these used 1.7 vCPU-hours."]}}